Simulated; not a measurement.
{"formula": "Sc3AuSi3", "space_group": "C2/m", "property": "electric field gradients and quadrupole couplings", "method": {"name": "r²SCAN", "program": "dft", "known_error": "These runs use's own PAW data, which differ from the ground state's."}, "notes": ["The gradients are for atoms at rest. Vzz is the tensor's principal value of largest size. A coupling is the size of eQVzz/h, for the isotope's tabulated quadrupole moment Q (Stone, IAEA, INDC(NDS)-0833, 2021). A site's number counts its element's sites in the structure's order.", "Spin–orbit coupling is left out, which can move the gradients at and beside Au. In our tests it moved some heavy elements' by next to nothing, and Bi's in Bi₂Se₃ by over half."], "caution": "Some of these results are doubtful; see the notes after them.", "values": {"sites": {"Sc1": {"Vzz_1e21_V_per_m2": 1.43, "asymmetry": 0.25, "isotope": "45Sc", "quadrupole_coupling_size_MHz": 7.59, "highest_NQR_line_MHz": 1.62}, "Sc2": {"Vzz_1e21_V_per_m2": -0.66, "asymmetry": 0.85, "isotope": "45Sc", "quadrupole_coupling_size_MHz": 3.5, "highest_NQR_line_MHz": 0.692}, "Sc3": {"Vzz_1e21_V_per_m2": -1.32, "asymmetry": 0.44, "isotope": "45Sc", "quadrupole_coupling_size_MHz": 7.0, "highest_NQR_line_MHz": 1.47}, "Au": {"Vzz_1e21_V_per_m2": 15.6, "asymmetry": 0.26, "Vzz_axis": "along c", "isotope": "197Au", "quadrupole_coupling_size_MHz": 206, "highest_NQR_line_MHz": 104}, "Si1": {"Vzz_1e21_V_per_m2": 2.03, "asymmetry": 0.16}, "Si2": {"Vzz_1e21_V_per_m2": -2.34, "asymmetry": 0.36}, "Si3": {"Vzz_1e21_V_per_m2": -2.5, "asymmetry": 0.69}}}, "structure": {"cell": {"a": 10.019, "b": 4.086, "c": 13.02, "beta": 109.7}, "sites": [["Sc", "4i", 0.0226, 0, 0.3726], ["Sc", "4i", 0.1054, 0, 0.9261], ["Sc", "4i", 0.2359, 0, 0.2182], ["Au", "4i", 0.2608, 0, 0.6119], ["Si", "4i", 0.3775, 0, 0.4544], ["Si", "4i", 0.3862, 0, 0.9257], ["Si", "4i", 0.4819, 0, 0.7768]], "relaxed_in": "r²SCAN", "starting_structure": "a calculated one from the Alexandria database"}, "ground_state": {"method": "r²SCAN", "program": "dft", "energy_above_hull_meV_per_atom": 28, "magnetic_order": "none"}, "notes_on_the_results": {"notes": ["By Löwdin's projections in the DFT code, Au's d orbitals hold 9.51 electrons, and dxy + dx²−y² − (dxz + dyz)/2 − dz² is −0.04, with z along the axis of Vzz. These counts move charge from anions to cations, so they compare only between sites with like neighbours, and to about 0.03 electron. A positive imbalance makes Vzz more positive, but uneven p orbitals, which aren't counted, often outweigh it.", "The gradient at Au is less sure than the known error says. Those of linear gold(I) were 11 to 38% too small, and those of square-planar gold(III) up to 1.9 mm/s off, most of all where the measured one is near zero.", "At Sc1, Sc2, Sc3, Si1, Si2 and Si3, a coarser mesh of k-points may change the gradient by up to a quarter, or by 0.04 × 10²¹ V/m² where it is small.", "Where the asymmetry is near 1, Vzz's sign and axis say little.", "The remaining notes are on the crystal's structure and ground state.", "Another structure of this formula, one built by analogy with a form of Sc₃PtSi₃, in space group Pnma, lies 23 meV per atom below the crystal."]}, "run_times": {"this_property": ["r²SCAN single point with electric field gradients (14 atoms, 800 k-points): 2.3 min on 4 vCPUs (Intel Xeon).", "r²SCAN single point with electric field gradients on a coarser k-mesh as a check (14 atoms, 400 k-points): 98 s on 4 vCPUs (Intel Xeon).", "r²SCAN single point (14 atoms, 400 k-points): 22 s on 16 vCPUs (AMD EPYC).", "Together these used 22 vCPU-minutes."]}}